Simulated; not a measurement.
{"formula": "Pt0.762Ir0.238S2", "space_group": "P-3m1", "property": "random alloy", "of": {"alloy": "Pt1-xIrxS2", "x": 0.238}, "method": {"name": "r²SCAN+rVV10 on a special quasirandom cell of 63 atoms, at 0 K and without the entropy of mixing", "program": "The DFT code, and icet 4.0 for the arrangement", "known_error": "We have no test on such alloys, and in our tests on eight alloys of two metals, the mixing energy missed the measured or fitted one by 17 meV per atom on average, and by 48 in Cu–Au."}, "notes": ["The distances are means over each shared site's 6 nearest atoms.", "The formation energy is relative to fcc Ir, fcc Pt and orthorhombic S₈."], "caution": "Some of these results are doubtful; see the notes after them.", "values": {"mixing_energy_meV_per_atom": -3.2, "interaction_parameter_eV_per_shared_site": -0.053, "formation_energy_eV_per_atom": -0.432, "net_spin_moment_μB_per_atom": 0.0, "density_g_per_cm3": 8.11, "volume_Å3_per_atom": 17.65, "volume_above_vegards_law_percent": -3.6, "mean_nearest_neighbour_distances_Å": {"Pt–S": 2.39, "Ir–S": 2.36}}, "structure": {"cell": {"a": 3.563, "c": 4.815}, "sites": [[{"Pt": 0.762, "Ir": 0.238}, "1a", 0, 0, 0], ["S", "2d", "1/3", "2/3", 0.2504]], "relaxed_in": "r²SCAN+rVV10", "starting_structure": "one between the relaxed PtS2 and IrS2, both begun in the structure of PtS2, which is a measured one from the Crystallography Open Database"}, "ground_state": {"method": "r²SCAN+rVV10", "program": "dft", "energy_above_hull_meV_per_atom": 32}, "notes_on_the_results": {"notes": ["The cell has no gap in r²SCAN+rVV10, so HSE06 wasn't run.", "By a learned potential, PtS2 would distort in this structure and gain 15 meV per atom. Its energy and volume leave that out, while the alloy's cell was free to distort, so the mixing energy may be too low, and the departure from Vegard's law may be the distortion's.", "Among measured and predicted phases the hull is of PtS2 (P-3m1) and IrS2 (Pnma), and lies 35 meV per atom below the end members in this structure, from which the mixing energy is taken.", "The mixing energy takes the end members on the cell's own k-points, and would be −3.2 meV per atom with them on their usual meshes. In our tests on small cells of metals, the k-points left errors of up to 4 meV per atom in the mixing energy.", "Neither end member was found to have moments, and the cell was started with parallel spins on Ir. Another cell, which was started without spin, gave a mixing energy of −3.2 meV per atom, at x = 0.238. No other start was tried, so a lower state may exist.", "The cell ended with next to no moment.", "The structure is the supercell's average, in PtS2's symmetry, and the atoms lie up to 0.04 Å from its sites. A learned potential took the relaxation's first steps, and DFT finished it."]}, "run_times": {"this_property": ["r²SCAN+rVV10 single point, 3 runs (3 atoms): from 4 s (240 k-points) to 6 s (240 k-points, spin-polarised) on 4 vCPUs (AMD EPYC), summing to 15 s.", "r²SCAN+rVV10 relaxation, 3 runs (3 atoms): from 4 s (240 k-points, 7 steps) to 11 s (864 k-points, 6 steps) on 4 vCPUs (AMD EPYC), summing to 21 s.", "r²SCAN+rVV10 single point with band energies, 3 runs (3 atoms, 450 k-points): from 3 s (bands at 31 k-points) to 6 s (bands at 232 k-points) on 4 vCPUs (AMD EPYC), summing to 14 s.", "r²SCAN+rVV10+SOC single point with band energies (3 atoms, 240 k-points, bands at 12 k-points): 5 s on 4 vCPUs (AMD EPYC).", "The learned potential PET-MAD, first guess at the structure, which DFT may not use (3 atoms): 15 s on 4 vCPUs (AMD EPYC).", "r²SCAN+rVV10 single point, 7 runs: from 5 s (3 atoms, 800 k-points, light settings) to 10 s (6 atoms, 400 k-points, spin-polarised, light settings) on 4 vCPUs (AMD EPYC), summing to 46 s.", "r²SCAN+rVV10 single point, 6 runs: from 5 s (6 atoms, 400 k-points, spin-polarised, light settings) to 2.5 min (63 atoms, 80 k-points) on 16 vCPUs (AMD EPYC), summing to 4.8 min.", "r²SCAN+rVV10 relaxation (3 atoms, 864 k-points, 7 steps): 10 s on 4 vCPUs (AMD EPYC).", "r²SCAN+rVV10 relaxation, 4 runs: from 9 s (3 atoms, 4,500 k-points, 5 steps) to 7.0 min (63 atoms, 48 k-points, spin-polarised, 6 steps) on 16 vCPUs (AMD EPYC), summing to 17 min.", "r²SCAN+rVV10 single point with band energies (3 atoms, 972 k-points, bands at 439 k-points): 9 s on 4 vCPUs (AMD EPYC).", "The learned potential PET-OMat, relaxations of the shaken end members, with the choice of their supercell (63 atoms): 3.2 min on 4 vCPUs (AMD EPYC).", "icet and the learned potential PET-OMat, search for a special quasirandom structure, and its relaxation to start DFT from (63 atoms): 59 s on 4 vCPUs (AMD EPYC).", "Together these used 6.3 vCPU-hours.", "Of these, the runs added for a random alloy's supercell (methods run: r²SCAN+rVV10, a learned potential) used 6.3 vCPU-hours.", "A calculation may also rest on runs that weren't added for it.", "Its runs, timed or not, include those on its pure end members."]}}